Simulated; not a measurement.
{"title": "Diffusion of K through OsAl, by Os vacancies", "series": ["Guests in OsAl, on the Os site", "K in intermetallic compounds, on a host atom's site"], "method": "Plane-wave PAW DFT in our DFT code, in a neutral periodic cell of the ideal crystal, of fixed size, at 0 K, with no zero-point energy or spin–orbit coupling. The learned potential PET-MAD-S 1.6 proposed starting structures, and gives none of the values. r²SCAN relaxed them with quicker settings: a 2×2×2 k-mesh, a smearing of 0.2 eV, coarser grids, larger cores for a host's late metals, and plane waves that fade out around 390 eV. r²SCAN's energies are single points at those structures, on a 5×5×5 mesh (interpolated from a coarser one) with that cutoff at 570 eV and a search for lower electronic and magnetic states, and are extrapolated from a smearing of 0.1 eV to none. PBEsol, RPBE and optB86b-vdW gave single points on the coarse mesh, with spin only where r²SCAN has moments and with those structures stretched to each one's own lattice, and take r²SCAN's correction for the mesh.", "search": "The potential found 4 forms and tried 22 paths between them. r²SCAN then made 5 relaxations, screened the saddles that could matter by single points, and made 2 climbing-image elastic bands, from bent starts. No saddle's vibrations were calculated. The search allows one vacancy, within 5.4 Å of the guest, and at most one host atom on a wrong site, so it leaves out clusters of vacancies. This is diffusion through the perfect lattice, while in a real film grain boundaries are often much faster.", "definitions": "The migration barrier is the highest saddle of the lowest path found on which the guest can travel without end, over the defect's lowest form. The pair has to travel as a whole, so the vacancy must also get round the guest, or leave it and come back. A binding energy is positive where the two attract. The activation energies are the highest saddle over the lone guest on its site, with and without the cost of making the vacancy, and hold at low temperature while few guests are paired. But where a vacancy costs less than the binding energy, most guests on these sites are paired in equilibrium, so the one with equilibrium vacancies counts from the pair, and equals the migration barrier. Clusters aren't allowed for. A guest that prefers another sort of site has to pay that difference too. A removed host atom goes to a reservoir at either of two limits. Each is where the host meets that pure element (hexagonal close-packed Os; face-centred cubic Al) or, if that comes first, where the other element's vacancies cost nothing. Each method has its own limits, which are named as in r²SCAN. These are outer bounds, which ignore antisites, the host's other compounds and any that the guest would form. A relaxation volume is by how much the defect would swell a free crystal, and directions are on the conventional cell's three axes.", "known_errors": "Against measurements, the main method's activation energies with equilibrium vacancies, taken at a pure element's chemical potential or midway between the two and not at these records' narrower limits, were 51% off on average (2.25 eV, and at worst 101% too high, for Mo in MoSi₂) for 10 cases in TiC, ZrC, NbC, NiAl, MoSi₂, TiSi₂, CoSi₂ and TiN, and 9 were too high. That misses our mark for the values. The other functionals erred alike. The cell's size and the search's limits explain a part. The rest, which wasn't tested, is probably that real samples are off stoichiometry, and diffuse by clusters of defects or along boundaries. So diffusion in a real film may be many decades faster. The barrier wasn't checked apart from the other terms. In tests, a final mesh 1.6 times as dense moved 9 barriers by 0.01 eV on average (0.4% of their size, and 0.03 eV at most), and 21 vacancies' formation energies by 0.03 eV on average (1.4% of their size, and 0.13 eV at most). Cells of twice the size moved 14 barriers by 0.09 eV on average (3.0% of their size, and 0.39 eV at most), and 12 vacancies' formation energies by 0.07 eV on average (2.3% of their size, and 0.29 eV at most). VASP in our DFT code's place moved 7 barriers by 0.01 eV on average (0.3% of their size, and 0.02 eV at most), and 4 vacancies' formation energies by 0.01 eV on average (0.3% of their size, and 0.02 eV at most). The search can miss a lower path or form. Of 53 routes that a test searched again, twice as hard and with other potentials, 4 ended with a saddle or a resting form over 0.1 eV lower, and 2 with one that much higher, by up to 23% of the barrier. Binding energies are less sure in proportion. The denser mesh moved 7 of them by 0.03 eV on average (9% of their size, and 0.06 eV at most), and the larger cells moved 10 by 0.04 eV (10%, and 0.14 eV at most).", "doubts": ["Some of these results are doubtful; see the notes after them."], "host": {"name": "OsAl", "structure": "CsCl type", "space_group": "Pm-3m (221)", "r²SCAN lattice constants, Å": [2.998, 2.998, 2.998], "r²SCAN bulk modulus, GPa": 253, "supercell": "108 sites, at least 12.72 Å from their images", "formation energy, eV per atom": {"r²SCAN": -0.44, "PBEsol": -0.35, "RPBE": -0.36, "optB86b-vdW": -0.37}, "r²SCAN mean Bader charges, e": {"Os": -2.29, "Al": 2.29}, "r²SCAN chemical potentials, in eV from the pure elements'": {"Os-rich": {"Os": 0.0, "Al": -0.89}, "Al-rich": {"Os": -0.89, "Al": 0.0}}}, "values": {"migration barrier, eV": {"r²SCAN": 3.22, "PBEsol": 3.22, "RPBE": 3.0, "optB86b-vdW": 3.02}, "vacancy's formation energy, eV": {"against pure Os": {"r²SCAN": 1.46, "PBEsol": 1.39, "RPBE": 1.25, "optB86b-vdW": 1.36}, "Os-rich": {"r²SCAN": 1.46, "PBEsol": 1.39, "RPBE": 1.25, "optB86b-vdW": 1.36}, "Al-rich": {"r²SCAN": 0.57, "PBEsol": 0.69, "RPBE": 0.53, "optB86b-vdW": 0.63}}, "activation energy with equilibrium vacancies, eV": {"Os-rich": {"r²SCAN": 3.87, "PBEsol": 3.92, "RPBE": 3.53, "optB86b-vdW": 3.71}, "Al-rich": {"r²SCAN": 3.22, "PBEsol": 3.22, "RPBE": 3.0, "optB86b-vdW": 3.02}}, "binding energy of the lowest pair, eV": {"r²SCAN": 0.8, "PBEsol": 0.7, "RPBE": 0.72, "optB86b-vdW": 0.68}, "activation energy at a fixed concentration of vacancies, eV": {"r²SCAN": 2.41, "PBEsol": 2.53, "RPBE": 2.27, "optB86b-vdW": 2.34}, "r²SCAN binding energy of a pair 5.19 Å apart, partly with the quicker settings, eV": 0.08, "the path's highest hop that moves the guest": {"in which": "the guest moves 2.11 Å", "its top over the lowest pair, eV": {"r²SCAN": 0.34, "PBEsol": 0.34, "RPBE": 0.29, "optB86b-vdW": 0.33}}, "directions": "That barrier is for travel in all three dimensions.", "agreement": "r²SCAN, PBEsol, RPBE and optB86b-vdW put the migration barrier from 3.00 to 3.22 eV, a spread of 7% of r²SCAN's value."}, "rates": {"about": "Each is log₁₀ of a rate in s⁻¹, as ν exp(−E/kT) with that functional's energy. ν is 3 THz, the frequency in a sine-shaped well of the limiting hop's r²SCAN height, length and mass. That leaves out the entropy and the number of equivalent hops, which can add two or more decades, and an error of 0.1 eV is 0.75 decades at 400 °C.", "one pair's passages over the highest saddle": {"100 °C": {"r²SCAN": -31.0, "PBEsol": -31.1, "RPBE": -28.0, "optB86b-vdW": -28.4}, "400 °C": {"r²SCAN": -11.6, "PBEsol": -11.7, "RPBE": -9.9, "optB86b-vdW": -10.2}, "800 °C": {"r²SCAN": -2.6, "PBEsol": -2.7, "RPBE": -1.6, "optB86b-vdW": -1.7}}}, "the lowest form, in r²SCAN": {"form": "The guest is on a site of Os, 0.44 Å from its centre. Empty site: Os (2.6 Å from the guest).", "guest's nearest atoms' distances, Å": {"Al": [2.68, 2.68, 2.68, 2.68, 2.97, 2.97, 2.97, 2.97], "Os": [3.06, 3.06, 3.06, 3.06, 3.44]}, "guest's Bader charge, e": 0.48, "guest's Bader volume, Å³": 13.9, "guest's moment, μB": 0.0, "relaxation volume, Å³": 12.7, "atoms around the guest (x y z from it, Å)": "Al -1.72 1.72 1.13; Al 1.72 -1.72 1.13; Al -1.72 -1.72 1.13; Al 1.72 1.72 1.14; Al -1.56 1.56 -1.99; Al 1.56 -1.56 -1.99; Al -1.56 -1.56 -1.99; Al 1.56 1.56 -1.99; Os 0.00 3.03 -0.42; Os 0.00 -3.03 -0.42; Os -3.03 0.00 -0.42; Os 3.03 0.00 -0.42; Os 0.00 0.00 -3.44"}, "the highest saddle, in r²SCAN": {"on a hop in which": "an atom of Os moves 3.04 Å", "that atom's nearest atoms' distances, Å": {"Al": [2.38, 2.39, 2.44, 2.44]}, "guest's nearest atoms' distances, Å": {"Al": [2.72, 2.72, 2.72, 2.73, 2.85, 2.85, 2.89, 2.89], "Os": [2.97, 3.06, 3.07, 3.07, 3.17, 3.2]}, "guest's Bader charge, e": 0.47, "guest's Bader volume, Å³": 13.2, "guest's moment, μB": 0.0, "relaxation volume, Å³": 15.8, "atoms around the guest (x y z from it, Å)": "Al 1.43 1.67 -1.59; Al 1.43 -1.68 -1.59; Al 1.21 -1.76 1.69; Al 1.22 1.76 1.69; Al -1.80 1.56 -1.57; Al -1.80 -1.56 -1.57; Al -1.75 1.61 1.64; Al -1.75 -1.61 1.64; Os -0.14 0.00 -2.97; Os -0.21 3.06 0.01; Os -0.18 0.00 3.06; Os -0.21 -3.06 0.01; Os -3.17 0.00 0.07; Os 2.88 -0.01 1.40"}, "path": {"about": "Energies here are r²SCAN's with the quicker settings, over form A, which is the lowest with the final ones. These hops can be repeated without end, and each round advances the guest by 1.73 Å along [1 1 -1] on average.", "forms": {"A": {"energy, eV": 0.0, "form": "The guest is on a site of Os, 0.44 Å from its centre. Empty site: Os (2.6 Å from the guest)."}, "B": {"energy, eV": 0.79, "form": "The guest is on a site of Os, 0.02 Å from its centre. Empty site: Os (4.2 Å from the guest)."}}, "hops": [{"from": "A", "to": "B", "in which": "an atom of Os moves 3.04 Å", "top, eV": 3.37}, {"from": "B", "to": "A", "in which": "an atom of Os moves 3.04 Å", "top, eV": 3.37}, {"from": "A", "to": "A", "in which": "the guest moves 2.11 Å", "top, eV": 0.31}]}, "notes_on_the_results": {"doubts": ["A host atom's hop limits the path, and atoms can take wrong sites well under its top. Cycles with two host atoms on wrong sites weren't tried, so the barrier is an upper bound."]}, "run_times": ["r²SCAN relaxation of the perfect supercell, in our DFT code (108 atoms): 31 s on 16 vCPUs (AMD EPYC).", "r²SCAN single points at the full cutoff, on the fine mesh with a search for lower electronic states, and on the coarse mesh, in our DFT code, 6 runs (107 to 108 atoms): 37 to 45 s each on one H100.", "single points in PBEsol, RPBE, optB86b-vdW, in our DFT code, 4 runs (107 to 108 atoms): 10 to 19 s each on one H100.", "relaxations of a reference crystal or molecule in each functional, in our DFT code, 8 runs (1 to 2 atoms): 6 to 20 s each on 8 vCPUs (AMD EPYC, Intel Xeon 6975P-C).", "a search for forms and paths with the learned potential PET-MAD-S 1.6, which only proposes structures (107 atoms): 441 s on 8 vCPUs (AMD EPYC).", "a stretch of the search for the lowest path, which is many r²SCAN relaxations and elastic bands, in our DFT code (107 atoms): 36 s on one H100.", "a search for single sites' forms with the learned potential PET-MAD-S 1.6, which only proposes structures, 2 runs (107 to 108 atoms): 65 to 306 s each on 4 vCPUs (AMD EPYC, Intel Xeon).", "r²SCAN relaxations of one site, in our DFT code, 2 runs (107 to 108 atoms): 28 to 59 s each on 8 vCPUs (AMD EPYC, AMD EPYC 9755)."]}